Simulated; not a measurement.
{"subject": "Diffusion of one Fe adatom at a B step (with a triangular microfacet) of Zr(0001)", "series": ["Adatoms at a B step (with a triangular microfacet) of Zr(0001), in which the adatom changes", "Fe adatoms at a B step (with a triangular microfacet) of metals' close-packed faces, in which the substrate's metal changes"], "substrate": "The cell has Zr₁₀₈ and one adatom, in 9.55 × 22.64 Å at 90°, and is 26.2 Å high. It was cut from the hcp crystal (a = 3.185 Å in PBEsol, and r²SCAN+rVV10's c/a of 1.589), with close-packed rows along x, and its lowest 54 atoms are held. The slab is the vicinal (1 0 -1 8) face, whose straight steps have no kinks and lie only four or five rows apart. The clean slab was relaxed in each semilocal method, also from one random shake, which found nothing lower by over 0.02 eV. No other reconstruction was tried, whatever the real face does.", "method": {"PBEsol": "Plane-wave PAW in the DFT code, with a cutoff of 420 eV (the middle of a smooth one), 3 × 2 k-points shifted off Γ, Gaussian smearing of 0.15 eV extrapolated to zero, and a dipole correction. Spin is collinear, with a free moment. Each site and saddle is converged to 0.03 eV/Å on DFT's own forces, and each saddle's DFT curvature along its path is negative or nearly zero, unless a doubt says otherwise. Forces had an SCF tolerance of 1e-6 eV an atom, which is looser than the default. Each energy had the default, and the program's search for lower electronic states. In a magnetic slab that search keeps the order of the slab's moments.", "r²SCAN+rVV10": "Converged in the same way at its own lattice constant (+1.5%), with a cutoff of 510 eV. PBEsol's points didn't give its barriers, so it had a search of its own, from those paths.", "RPBE": "Converged in the same way at its own lattice constant (+2.4%), with a cutoff of 420 eV. Its points began at PBEsol's, and it had no search of its own for other sites or paths.", "search": "The learned potential PET-OMat-S v1.0.0 and then PET-OMAD-S v1.0.0, corrected to this case's 88 PBEsol points, proposed the structures. From 22 unlike places it found 6 sites and traced 7 paths between sites. Exchange with the surface's atoms isn't covered. Every energy here is DFT's, but which sites a saddle joins, and the stability of each point in other directions, rest on that corrected potential.", "left_out": "The energies have no zero-point or thermal part, and no spin–orbit coupling. The cell is neutral, and the surface has no defects but those named."}, "known_errors": ["Against 5 measured barriers along steps, r²SCAN+rVV10's median error is 35% (0.27 eV), and against 10 measured Ehrlich–Schwoebel barriers it is 0.15 eV (120% of their mean size), with 0.68 eV the worst. PBEsol's are 39% and 136%, and RPBE's 30% and 98%. Always guessing the median measured value would err by 18% and 0.05 eV (44%), so both miss our marks. It was noticed afterwards that one measured descent probably counts from a trap at the step's brink. Counted so, r²SCAN+rVV10's median error falls to 0.10 eV (85%), which still misses. Real steps have kinks, at which descent can be easier. On flat faces, mostly of metals, r²SCAN+rVV10's barriers have a median error of 26% against 87 measurements, which misses our mark of 20%.", "Against 26 measured adsorption energies of metal atoms, nearly all on metals, r²SCAN+rVV10's median error is 26% (0.53 eV; always guessing the measured median gives 15%), and it binds too strongly in 21. That misses our mark of 10%.", "A harder search from other starts, begun on another potential, was made for 7 random cases of this sort (1 slower one had not ended, and may do worse). It changed none of 27 barriers by over 0.03 eV, and 1 more had a value in only one of the searches. Rearranged structures are only met by chance, and it met one over 0.1 eV below the usual search's lowest in none of those cases.", "In 4 random cases at steps, one more layer with a finer k-mesh and more vacuum changed barriers by a mean of 0.02 eV (4% of their mean size) and at most 0.05 eV, and adsorption energies by a mean of 0.01 eV (1% or less of their mean size) and at most 0.01 eV. It changed one case's Ehrlich–Schwoebel barriers by more, from +0.09 to -0.06 eV by a hop, and from -0.07 to -0.16 by exchange. Wider terraces weren't tried. "], "meanings": "An adsorption energy is from the clean slab and the free atom, and is negative where the atom binds. The terrace's hop runs along the step, between the first and second rows behind the edge's own. A barrier for descending counts from the lowest site at the brink, or from the terrace's if the brink has none. An Ehrlich–Schwoebel barrier is the descent's saddle less that of the terrace's hop. In an exchange the adatom takes the place of an atom of the edge, and pushes it out to the step's foot. Exchange on the terrace and along the foot isn't covered, though on some (100) faces it is the terrace's easier move.", "doubts": ["Some of these results are doubtful; see the notes after them."], "energies_eV": {"barrier for hopping on the terrace": {"r²SCAN+rVV10": 0.109, "RPBE": 0.186}, "barrier for hopping along the step's foot": {"PBEsol": 0.032, "r²SCAN+rVV10": 0.156, "RPBE": 0.062}, "barrier for descending by a hop": {"PBEsol": 1.168, "r²SCAN+rVV10": 1.167, "RPBE": 1.189}, "Ehrlich–Schwoebel barrier, by a hop": {"PBEsol": 0.644, "r²SCAN+rVV10": 1.005, "RPBE": 0.851}, "barrier for descending by exchange": {"r²SCAN+rVV10": 0.101}, "Ehrlich–Schwoebel barrier, by exchange": {"r²SCAN+rVV10": -0.06}, "energy at the step's foot, from the terrace": {"r²SCAN+rVV10": -0.655, "RPBE": -0.615}, "adsorption energy at the step's foot": {"PBEsol": -5.509, "r²SCAN+rVV10": -4.397, "RPBE": -4.138}, "adsorption energy in the rearranged structure": {"PBEsol": -6.02}}, "agreement_between_methods": ["The barrier for hopping along the step's foot spans 0.124 eV among these 3 methods, or 149% of their mean size.", "The adsorption energy at the step's foot spans 1.371 eV among these 3 methods, or 29% of their mean size.", "They agree on the sign of each energy that more than one of them gives."], "rates_per_second": {"about": "At 25, 100, 250 and 400 °C, for crossing one copy of that saddle from the site that its barrier counts from, by transition-state theory with no tunnelling or recrossing. Every method takes PBEsol's prefactors, which treat the adatom alone, on a held slab, as a quantum harmonic oscillator. The prefactors haven't been checked against measurements, and an error of 0.1 eV in a barrier changes a rate 49-fold at 25 °C and 5.6-fold at 400 °C.", "hopping on the terrace": {"prefactor": "3.9e12, 3.8e12, 3.8e12, 3.8e12 (from vibrations of 3.0, 3.3 and 7.3 THz at the site, and 3.0 and 6.4 THz across the saddle)", "note": "The barrier is under 3 kT from 250 °C in r²SCAN+rVV10. The motion is then no longer by separate hops, and the rate is only a scale.", "PBEsol": "9.1e6, 1.2e8, 2.3e9, 1.2e10", "r²SCAN+rVV10": "5.5e10, 1.3e11, 3.4e11, 5.8e11", "RPBE": "2.8e9, 1.2e10, 6.1e10, 1.5e11", "fastest_over_slowest": "6.1e3, 1.1e3, 1.4e2, 48"}, "hopping along the step's foot": {"prefactor": "2.7e12, 2.7e12, 2.7e12, 2.7e12 (from vibrations of 2.4, 4.8 and 6.1 THz at the site, and 4.3 and 6.2 THz across the saddle)", "note": "The barrier is under 3 kT from 25 °C in PBEsol and RPBE, and from 400 °C in r²SCAN+rVV10. The motion is then no longer by separate hops, and the rate is only a scale.", "PBEsol": "7.8e11, 1.0e12, 1.3e12, 1.5e12", "r²SCAN+rVV10": "6.2e9, 2.1e10, 8.4e10, 1.8e11", "RPBE": "2.4e11, 3.9e11, 6.8e11, 9.2e11", "fastest_over_slowest": "1.2e2, 47, 16, 8.5"}, "descending by a hop": {"prefactor": "3.4e12, 3.4e12, 3.4e12, 3.3e12 (from vibrations of 3.0, 4.0 and 7.5 THz at the site, and 4.8 and 5.6 THz across the saddle)", "PBEsol": "6.2e-8, 5.7e-4, 1.9e1, 6.0e3", "r²SCAN+rVV10": "6.4e-8, 5.9e-4, 1.9e1, 6.1e3", "RPBE": "2.7e-8, 3.0e-4, 1.2e1, 4.2e3", "fastest_over_slowest": "2.4, 2, 1.6, 1.5"}, "descending by exchange": {"prefactor": "3.9e12, 3.8e12, 3.8e12, 3.8e12 (assumed to be that for hopping on the terrace, so these rates may be tenfold off or more)", "note": "The barrier is under 3 kT from 250 °C in r²SCAN+rVV10. The motion is then no longer by separate hops, and the rate is only a scale.", "r²SCAN+rVV10": "7.6e10, 1.7e11, 4.0e11, 6.6e11"}}, "sites_and_saddles_in_PBEsol": {"terrace site": {"nearest_neighbours_A": "1 Zr at 2.34, 2 Zr at 2.39", "distance_beyond_the_edge's_row_A": -3.73, "height_over_the_edge's_row_A": 1.67, "most_displaced_atom_of_the_slab": "Zr, by 0.10 Å", "adatom's_Hirshfeld_moment_muB": 0.0, "change_in_the_work_function_eV": -0.01, "atoms_around_the_adatom_A": "Fe 0.00 0.00 0.00; Zr -0.01 -1.35 -1.92; Zr 1.53 1.29 -1.31; Zr -1.54 1.29 -1.30; Zr 3.13 -1.42 -1.83; Zr -3.15 -1.42 -1.84; Zr 0.00 3.98 -0.81"}, "saddle on the terrace": {"nearest_neighbours_A": "1 Zr at 2.28, 1 Zr at 2.44, 1 Zr at 2.45", "distance_beyond_the_edge's_row_A": -4.6, "height_over_the_edge's_row_A": 1.66, "most_displaced_atom_of_the_slab": "Zr, by 0.17 Å", "adatom's_Hirshfeld_moment_muB": 0.0, "change_in_the_work_function_eV": 0.01, "adatom's_rough_share_of_the_motion_along_the_path": 0.67, "atoms_around_the_adatom_A": "Fe 0.00 0.00 0.00; Zr 1.34 -0.50 -1.78; Zr -0.29 2.20 -1.03; Zr -1.79 -0.50 -1.60; Zr 2.90 2.18 -0.98; Zr -0.22 -3.35 -2.19; Zr -0.26 0.77 -4.02"}, "site at the brink": {"energy_over_the_terrace_site_eV": -0.19, "nearest_neighbours_A": "2 Zr at 2.33, 1 Zr at 2.36", "distance_beyond_the_edge's_row_A": -0.96, "height_over_the_edge's_row_A": 1.56, "most_displaced_atom_of_the_slab": "Zr, by 0.13 Å", "adatom's_Hirshfeld_moment_muB": 0.0, "change_in_the_work_function_eV": 0.04, "atoms_around_the_adatom_A": "Fe 0.00 0.00 0.00; Zr -1.50 1.28 -1.25; Zr 1.50 1.28 -1.25; Zr 0.00 -1.38 -1.92; Zr -3.15 -1.34 -1.72; Zr 3.15 -1.34 -1.72"}, "saddle of the descent by a hop": {"energy_over_the_terrace_site_eV": 0.977, "nearest_neighbours_A": "2 Zr at 2.21, 1 Zr at 2.63", "distance_beyond_the_edge's_row_A": 0.61, "height_over_the_edge's_row_A": 0.63, "most_displaced_atom_of_the_slab": "Zr, by 0.57 Å", "adatom's_Hirshfeld_moment_muB": 0.88, "cell's_moment_muB": 0.58, "change_in_the_work_function_eV": 0.1, "adatom's_rough_share_of_the_motion_along_the_path": 0.87, "atoms_around_the_adatom_A": "Fe 0.00 0.00 0.00; Zr 2.09 -0.30 -0.64; Zr -2.09 -0.29 -0.64; Zr 0.00 0.70 -2.54; Zr 0.00 -2.54 -1.05; Zr 1.65 -1.82 -3.43; Zr -1.66 -1.82 -3.43"}, "site at the step's foot": {"nearest_neighbours_A": "1 Zr at 2.26, 1 Zr at 2.48, 1 Zr at 2.50, 1 Zr at 2.54", "distance_beyond_the_edge's_row_A": 1.86, "height_over_the_edge's_row_A": -0.68, "most_displaced_atom_of_the_slab": "Zr, by 0.33 Å", "adatom's_Hirshfeld_moment_muB": 0.0, "change_in_the_work_function_eV": 0.02, "atoms_around_the_adatom_A": "Fe 0.00 0.00 0.00; Zr -0.08 -2.20 0.48; Zr 1.47 -0.65 -1.89; Zr -0.09 2.09 -1.37; Zr -1.63 -0.65 -1.84; Zr 3.06 -1.90 0.26; Zr 3.03 1.88 -1.11; Zr -3.27 -1.93 0.26; Zr -3.24 1.91 -1.12"}, "saddle along the step's foot": {"energy_over_the_terrace_site_eV": -0.747, "nearest_neighbours_A": "1 Zr at 2.31, 1 Zr at 2.32, 1 Zr at 2.57", "distance_beyond_the_edge's_row_A": 1.86, "height_over_the_edge's_row_A": -0.66, "most_displaced_atom_of_the_slab": "Zr, by 0.23 Å", "adatom's_Hirshfeld_moment_muB": 0.0, "change_in_the_work_function_eV": 0.05, "adatom's_rough_share_of_the_motion_along_the_path": 0.84, "atoms_around_the_adatom_A": "Fe 0.00 0.00 0.00; Zr 0.82 -2.13 0.37; Zr -0.74 -0.67 -2.09; Zr 0.87 2.05 -1.27; Zr -2.20 -1.82 0.20; Zr 2.37 -0.66 -1.73; Zr -2.19 1.80 -1.12"}, "rearranged structure": {"energy_over_the_terrace_site_eV": -1.289, "nearest_neighbours_A": "1 Zr at 2.33, 2 Zr at 2.44, 1 Zr at 2.57, 1 Zr at 2.58, 1 Zr at 2.59", "distance_beyond_the_edge's_row_A": -0.67, "height_over_the_edge's_row_A": -0.43, "most_displaced_atom_of_the_slab": "Zr, by 1.36 Å, with its neighbours 1 Fe at 2.33, 1 Zr at 2.87, 1 Zr at 3.13 Å", "adatom's_Hirshfeld_moment_muB": 0.0, "change_in_the_work_function_eV": -0.11, "atoms_around_the_adatom_A": "Fe 0.00 0.00 0.00; Zr -1.05 1.82 1.00; Zr 2.30 0.51 0.63; Zr 0.87 -2.28 0.08; Zr -0.74 -0.92 -2.28; Zr -2.24 -1.25 0.24; Zr 0.74 1.92 -1.56; Zr 2.33 -0.83 -2.07; Zr -2.38 1.64 -1.54"}}, "clean_surface": {"work_function_eV": {"PBEsol": 3.9, "r²SCAN+rVV10": 3.82, "RPBE": 3.65}, "largest_Hirshfeld_moment_of_an_atom_muB": {"PBEsol": 0.0, "r²SCAN+rVV10": 0.97, "RPBE": 0.48}}, "free_atom": {"moment_muB": {"PBEsol": 4.0, "r²SCAN+rVV10": 4.0, "RPBE": 4.0}}, "notes_on_the_results": {"doubts": ["The search met a structure in which the atom has gone beneath the surface, or displaced or reacted with its atoms, and which is 0.51 eV lower in PBEsol. So any barriers are those of a metastable adatom, and the barrier to that structure, which wasn't calculated, may be lower.", "The separate search in r²SCAN+rVV10 gave a lower barrier for hopping on the terrace. Its saddle isn't quite PBEsol's, so the difference may be a missed path's, and not the functional's.", "For the terrace site, saddle on the terrace, site at the brink, saddle of the descent by a hop, site at the step's foot, saddle along the step's foot and clean slab, the program warned in RPBE that it couldn't confirm the electronic state as the lowest.", "The methods give the adatom unlike spins at its lowest site, with 0.0 μB in PBEsol, 2.4 μB in r²SCAN+rVV10 and 0.4 μB in RPBE.", "The clean slab is magnetic in r²SCAN+rVV10 (up to 0.97 μB on an atom) and RPBE (up to 0.48 μB on an atom), but not in PBEsol. That magnetism may be an error of the functional, which its values then carry."]}, "run_times": ["r²SCAN+rVV10 relaxation of a bulk metal in the DFT code (2 atoms): 15 s on 8 vCPUs (AMD EPYC).", "r²SCAN+rVV10 relaxation of a clean slab (108 atoms): 308 s on one H100.", "PBEsol relaxation of a bulk metal in the DFT code (2 atoms): 10 s on 8 vCPUs (AMD EPYC).", "PBEsol relaxation of a clean slab, 2 runs (108 atoms): 24 to 37 s each on one H100.", "search for sites and paths on the learned potential PET-OMat-S v1.0.0 (109 atoms): 6,247 s on 8 vCPUs (AMD EPYC).", "PBEsol single points that steer the search in the DFT code, 20 runs (109 atoms): 15 to 34 s each on one H100.", "search for sites and paths on the learned potential PET-OMAD-S v1.0.0, corrected to the DFT points so far (109 atoms): 439 s on 16 vCPUs (AMD EPYC).", "search for sites and paths on the learned potential PET-OMAD-S v1.0.0, corrected to the DFT points so far, 11 runs (109 atoms): 230 to 1,443 s each on 8 vCPUs (AMD EPYC, Intel Xeon).", "PBEsol points that settle a minimum, and its search for lower states, in the DFT code, 5 runs (109 atoms): 50 to 65 s each on one H100.", "PBEsol points that settle a saddle, and its search for lower states, in the DFT code, 8 runs (109 atoms): 61 to 114 s each on one H100.", "PBEsol single point of a clean slab, with the search for lower states, in the DFT code (108 atoms): 32 s on one H100.", "PBEsol states of a free atom in the DFT code (1 atoms): 20 s on 8 vCPUs (AMD EPYC).", "PBEsol single points for the adatom's vibrations in the DFT code, 6 runs (109 atoms): 25 to 50 s each on one H100.", "r²SCAN+rVV10 single point of a clean slab, with the search for lower states, in the DFT code (108 atoms): 79 s on one H100.", "r²SCAN+rVV10 states of a free atom in the DFT code (1 atoms): 74 s on 8 vCPUs (AMD EPYC).", "r²SCAN+rVV10 points that settle a minimum, and its search for lower states, in the DFT code, 6 runs (109 atoms): 126 to 253 s each on one H100.", "r²SCAN+rVV10 points that settle a saddle, and its search for lower states, in the DFT code, 9 runs (109 atoms): 127 to 368 s each on one H100.", "r²SCAN+rVV10 single points that steer the search in the DFT code, 5 runs (109 atoms): 58 to 137 s each on one H100.", "RPBE relaxation of a bulk metal in the DFT code (2 atoms): 9 s on 8 vCPUs (AMD EPYC).", "RPBE relaxation of a clean slab, 2 runs (108 atoms): 90 to 130 s each on one H100.", "RPBE single point of a clean slab, with the search for lower states, in the DFT code (108 atoms): 110 s on one H100.", "RPBE states of a free atom in the DFT code (1 atoms): 76 s on 8 vCPUs (AMD EPYC).", "RPBE points that settle a minimum, and its search for lower states, in the DFT code, 3 runs (109 atoms): 137 to 180 s each on one H100.", "RPBE points that settle a saddle, and its search for lower states, in the DFT code, 5 runs (109 atoms): 114 to 327 s each on one H100."]}